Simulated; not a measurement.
{"formula": "BaInAs", "space_group": "Pnma", "property": "Bader charges", "method": {"name": "r²SCAN+rVV10, with Bader's analysis of the density", "program": "our DFT code", "known_error": "In our tests on over 100 crystals, our DFT code's and VASP's mean charges of an element differed by 0.01 e in the median, and by about 0.3 e at most, in perchlorates, where our DFT code's match a calculation with all the electrons."}, "notes": ["A Bader charge is not an oxidation state: in a salt it's usually smaller, and in an alloy it also counts how the atoms share the space.", "Our own script averages the atoms' charges, and gives any maximum of the density on a bond between two like atoms of a non-metal or metalloid to those atoms.", "Electrons between the atoms, as in an electride, count as an atom's unless the density has a maximum there."], "structure": {"cell": {"a": 7.855, "b": 5.062, "c": 9.541}, "sites": [["Ba", "4c", 0.1338, 0.25, 0.1631], ["In", "4c", 0.4924, 0.25, 0.9243], ["As", "4c", 0.1558, 0.25, 0.8237]], "relaxed_in": "r²SCAN+rVV10", "starting_structure": "a calculated one from the Open Quantum Materials Database"}, "values": {"mean_charges_e": {"Ba": 1.31, "In": 0.08, "As": -1.39}, "mean_basin_volumes_Å3": {"Ba": 28.8, "In": 28.4, "As": 37.7}}, "ground_state": {"method": "r²SCAN+rVV10", "program": "our DFT code", "energy_above_hull_meV_per_atom": 0, "magnetic_order": "none"}, "run_times": {"this_property": ["Our DFT code, r²SCAN+rVV10 single point with Bader charges (12 atoms, 240 k-points): 20 s on 16 vCPUs (AMD EPYC)."]}}